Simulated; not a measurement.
{"formula": "VPd4Ag", "space_group": "Pmmm", "property": "orbital make-up of the electronic states", "method": {"name": "r²SCAN, with Löwdin's projections of the states", "program": "our DFT code", "known_error": "In our tests on 61 crystals, our DFT code and VASP agreed within 0.05 eV on a centre and 1 point on a share nine times in ten, but another choice of orbitals often changes a share by 10 to 60% of itself, and typically moves a centre by 0.1 eV, or by 0.3 for an early metal's d and 0.7 for a metal's p."}, "notes": ["Our DFT code projects the states on free atoms' orbitals, made orthogonal by Löwdin's method, and our own script averages over energy, so counts and shares are approximate.", "A shell's centre is the mean energy of the middle 80% of its filled states, over all its element's atoms, and its marks are the means around their 10% and 90% points. Its count includes its share of the bonds, so a formally empty shell has one too.", "Energies are from the Fermi level, and states are counted down to −12 eV, or −17 for V 3d. A shell may have gaps between its marks, so its centre is a mean and needn't be a level. Weight in a distant band can pull a mark far out, and the centre too.", "Densities of states are of both spins, and are converged to about 5%, except beside narrow peaks and in dips. Those at the Fermi level are averaged over about 0.1 eV, so beside a steep edge they take in its tail.", "The rest of the states lies in shells that aren't named, such as most elements' outer s, or in no orbital, as between the atoms. Most metals' empty p shells aren't projected on, so their neighbours' counts and shares take in part of that weight.", "The remaining notes are on the crystal's structure and ground state.", "r²SCAN can give a metal moments that are too large, or that the real one lacks, and can choose the wrong order."], "values": {"filled_shells": {"V 3d": {"electrons_per_atom": 3.7, "centre_eV": -1.88, "lower_mark_eV": -4.4, "upper_mark_eV": -0.3}, "Pd 4d": {"electrons_per_atom": 9.3, "centre_eV": -2.79, "lower_mark_eV": -4.9, "upper_mark_eV": -0.9}, "Ag 4d": {"electrons_per_atom": 9.8, "centre_eV": -4.48, "lower_mark_eV": -5.6, "upper_mark_eV": -2.4}}, "states_at_the_fermi_level_per_eV_per_atom": 0.61, "mean_states_per_eV_per_atom_in_ranges_from_the_fermi_level": {"−1.5 to 0 eV": 1.28, "−0.3 to 0 eV": 0.58, "0 to 0.3 eV": 0.74, "0 to 1.5 eV": 0.61}, "shares_at_the_fermi_level_percent": {"V 3d": 41, "Pd 4d": 40, "Ag 4d": 2, "the rest": 16}, "states_at_the_fermi_level_per_eV_per_atom_of_its_element": {"V 3d": 1.51, "Pd 4d": 0.36, "Ag 4d": 0.089}}, "structure": {"cell": {"a": 2.774, "b": 3.916, "c": 8.306}, "sites": [["V", "1a", 0, 0, 0], ["Pd", "2q", 0, 0, 0.3224], ["Pd", "2t", 0.5, 0.5, 0.1589], ["Ag", "1h", 0.5, 0.5, 0.5]], "relaxed_in": "r²SCAN", "starting_structure": "a calculated one from the Alexandria database"}, "ground_state": {"method": "r²SCAN", "program": "our DFT code", "energy_above_hull_meV_per_atom": 31, "magnetic_order": "antiferromagnetic"}, "notes_on_the_results": {"notes": ["Within 1.5 eV of the Fermi level the density of states, per eV and atom and averaged over about 0.1 eV, is highest (1.95) at −0.75 eV. Within 1.5 eV of the Fermi level it is lowest (0.39) at +0.55 eV."]}, "run_times": {"this_property": ["Our DFT code, r²SCAN single point with density of states (12 atoms, 320 k-points, 1,800-point k-mesh for the density of states, spin-polarised): 53 s on 16 vCPUs (AMD EPYC)."]}}